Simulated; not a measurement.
{"step": "SiH3OH* → SiH2OH* + H*", "face": "Ru(0001)", "about": "Part of a network of reactions for the thermal atomic layer deposition of Ru on itself. The slab was cut from the crystal at rev-vdW-DF2's lattice (a = 2.711, c = 4.276 Å), and is 6.4 Å thick, with its lowest 50% of atoms held. In rev-vdW-DF2's tests of this slab with Cl, CO and an adatom, a finer k-mesh than the energies' moved an energy of adsorption by up to 0.01 eV (0.5%), a wider cell (where the site was the same) by 0.01 eV (0.6%), and more held layers by 0.07 eV (3.3%), where the percentages are of those energies' mean size.", "method": "Plane-wave PAW DFT in our DFT code. rev-vdW-DF2 made the structures and vibrations, from starts that learned potentials proposed, and r²SCAN+rVV10, optB88-vdW and RPBE are single points on those structures. optB88-vdW is close kin to rev-vdW-DF2, so their agreement shows little, and RPBE has no dispersion, so it binds large fragments too weakly. A star marks what is adsorbed. Each fragment is alone in its cell on a clean face, where a film that grows is crowded and rough. Energies are electronic, with no zero-point energy unless they say so. The slab is Ru64, with its lowest 32 atoms held, in a cell of 1.02 nm² by 22.5 Å, with a dipole correction. Its k-mesh is 2×2 shifted for structures and 3×3 shifted for energies, which are extrapolated from a Gaussian smearing of 0.2 eV. Each energy had a search for lower electronic states. rev-vdW-DF2's also tested for a magnet, and the other methods have spin only where it found one. Wavenumbers are with the slab held still, so by the reduced mass the stretch of a bond to one of its atoms is too low, by up to about half where that atom is much the lighter. Reactants and products are each at their lowest found, and apart, from runs that aren't among those timed here. For a metal complex that any cycle doses, a whole silane, H2, O2, O3 and N2O, that is only among the forms in which it lands from the gas. Free molecules and solids were relaxed in rev-vdW-DF2 too, in cells and meshes of their own, and each method has one cutoff for them and the slab. Atoms count as bonded within 1.22 times the sum of their covalent radii plus 0.1 Å, and hollows of different stacking aren't told apart.", "search": "The learned potential PET-MAD began 18 scans and 40 guesses with the bonds half made, and refined the lowest, which it also tried at 24 other places. Another learned potential climbed from 32 copies of the lowest tops. DFT tried 2 of the lowest paths, and a lower one may exist. Moves between sites and conformers are taken to be faster than the step. One calculator jumped between all these structures, which is the likely cause of any warning on its trajectory's energy.", "known_errors": ["Against 15 barriers of small molecules on Ru, Rh, Ir and NiAl, derived from measurements (three are those of functionals that match molecular beams, one of them RPBE), the mean absolute error was 0.41 eV (46% of the mean size) in rev-vdW-DF2, 0.50 (55%) in r²SCAN+rVV10, 0.35 (39%) in optB88-vdW and 0.16 (18%) in RPBE. On average rev-vdW-DF2 put the 7 from the gas 0.56 eV (77%) too low, the 5 splittings on the surface 0.29 eV (31%) too low and the 3 recombinations 0.28 eV (22%) too high. In rev-vdW-DF2, 29 differences between them of over 0.2 eV (0.87 on average) were 58% off, and 86% had the right sign. So rev-vdW-DF2 missed our pass mark (0.2 eV and 25%, with differences under 50% off and 85% right in sign). RPBE met it. Trends between faces are barely tested. No measured case had a halogen, a precursor or a large ligand, or was on Mo or a silicide.", "A random 162 steps were searched again on PET-MAD alone, about three times as hard and from another seed. In rev-vdW-DF2 its top was over 0.1 eV lower (about 14% of a typical barrier) in 24, and that much higher in 11. Only 10 of the lower ones were converged saddles that lead to the products, and those were at most 0.5 eV lower.", "As a test of the program alone, VASP made r²SCAN+rVV10 single points on the same structures for 1099 steps of smaller fragments without spin. Its barriers differed from our DFT code's by a mean 0.004 eV (0.6% of their mean size), and by at most 0.03."], "outcome": "In DFT a rough band between a minimum of the reactants and one of the products showed no saddle above both, so the top is the highest minimum on it.", "top_above_the_free_molecule_eV": {"rev-vdW-DF2": -2.72, "r²SCAN+rVV10": -3.18, "optB88-vdW": -2.51, "RPBE": -1.8, "range": "1.38 eV, 54% of their mean size (0.67 eV without RPBE)", "signs": "agree"}, "rates": {"about": "By transition-state theory, at kT/h over the highest in free energy of the top and the two sides, with no tunnelling, diffusion or count of equivalent paths. Where two fragments meet, a constant is per site, and is to be multiplied by both coverages. The adsorbate's atoms vibrate harmonically on a rigid slab, with imaginary modes and those under 50 cm⁻¹ raised to that, which understates the entropy of what is loosely bound.", "°C": [200, 300, 400], "backward": {"rev-vdW-DF2_zero_point_change_to_the_top_eV": 0.05, "rev-vdW-DF2_prefactor_over_the_top_at_300_°C_per_s": "5.7e+12", "log10_rate_constant_per_s": {"rev-vdW-DF2": [6.4, 7.6, 8.4], "r²SCAN+rVV10": [6.1, 7.3, 8.2], "optB88-vdW": [7.3, 8.3, 9.0], "RPBE": [5.4, 6.8, 7.7], "range": [1.9, 1.5, 1.3], "range_without_RPBE": [1.2, 1.0, 0.8]}}}, "in_rev-vdW-DF2": {"apart": {"H*": "H to 3 Ru", "SiH2OH*": "Si to 3 Ru; H to 1 Ru (×2)"}, "along_the_path": {"before": {"eV_against_the_top_on_the_structures_mesh": 0.0, "parting_Si3–H6_Å": 1.92, "bonded": "O to 1 Ru; Si to 3 Ru; H to 1 Ru (×2)"}, "top": {"eV_against_the_top_on_the_structures_mesh": 0.0, "parting_Si3–H6_Å": 1.92, "bonded": "O to 1 Ru; Si to 3 Ru; H to 1 Ru (×2)"}, "after": {"eV_against_the_top_on_the_structures_mesh": -0.16, "parting_Si3–H6_Å": 3.0, "bonded": "O to 1 Ru; Si to 3 Ru; H to 1 Ru; H to 3 Ru"}}, "at_the_top": {"bonds_to_the_slab_Å": {"O1–Ru(s)": [2.28], "Si3–Ru(s)": [2.35, 2.37, 2.83], "H5–Ru(s)": [1.68], "H6–Ru(s)": [1.68]}, "own_bonds_Å": {"O1–H2": 0.98, "O1–Si3": 1.73, "Si3–H4": 1.49}, "bader_charge_e": 0.08, "bader_charges_e": {"O1": -1.33, "H2": 0.57, "Si3": 1.99, "H4": -0.64, "H5": -0.26, "H6": -0.25}, "work_function_eV": {"clean": 5.3, "with_it": 4.79}, "d_band_centre_of_the_bonded_atoms_when_clean_eV": -1.46, "largest_move_of_a_slab_atom_Å": 0.11, "wavenumbers_cm-1": "106 136 170 248 335 343 364 408 478 522 672 687 752 834 1754 1761 2146 3631", "structure_Å": "O1 0.00 0.00 2.29; H2 0.02 -0.86 2.75; Si3 1.51 0.78 1.94; H4 2.10 1.10 3.27; H5 2.63 -0.75 1.69; H6 0.69 2.50 1.68; Ru(s) -0.30 -0.27 0.04; Ru(s) 2.51 -0.29 0.08; Ru(s) 1.09 2.17 0.09"}}, "notes": ["SiH3OH* has no energy, as it relaxed to SiOH* + 3 H*."], "doubts": ["Some of these results are doubtful; see the notes after them."], "notes_on_the_results": {"doubts": ["SiH2OH* is 0.36 eV higher in rev-vdW-DF2 in the lowest pose found with no bond past the usual limit.", "On PET-MAD the molecule broke as it landed in 36 of 40 tries, so it probably also has a faster way to split than this one."]}, "run_times": ["a search for a fragment's poses with the learned potential PET-MAD (70 atoms): 344 s on 16 vCPUs (AMD EPYC).", "a search for a step's saddles with the learned potential PET-MAD (70 atoms): 778 s on 16 vCPUs (AMD EPYC).", "rev-vdW-DF2 search for a saddle and its ends in our DFT code, with the learned potential PET-MAD choosing the steps, 2 runs (70 atoms): 238 to 1,421 s each on 16 vCPUs (AMD EPYC).", "rev-vdW-DF2 relaxation of a slab in our DFT code (64 atoms): 29 s on 16 vCPUs (AMD EPYC).", "rev-vdW-DF2 single point on a slab in our DFT code, with a search for lower electronic states, 3 runs (64 to 70 atoms): 16 to 310 s each on 16 vCPUs (AMD EPYC).", "r²SCAN+rVV10 single point on a slab in our DFT code, with a search for lower electronic states, 2 runs (64 to 70 atoms): 130 to 192 s each on 16 vCPUs (AMD EPYC).", "optB88-vdW single point on a slab in our DFT code, with a search for lower electronic states, 2 runs (64 to 70 atoms): 32 to 61 s each on 16 vCPUs (AMD EPYC).", "RPBE single point on a slab in our DFT code, with a search for lower electronic states, 2 runs (64 to 70 atoms): 24 to 45 s each on 16 vCPUs (AMD EPYC).", "searches for saddles and their ends with a learned potential, and not DFT (70 atoms): 9 s on one shared H100.", "rev-vdW-DF2 force constants of an adsorbate by finite differences in our DFT code (70 atoms): 517 s on 16 vCPUs (AMD EPYC)."]}